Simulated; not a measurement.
{"formula": "CuSeO3", "space_group": "Pbca", "property": "relaxed structure and formation energy", "method": {"name": "r²SCAN", "program": "dft", "known_error": "On oxides and halides in our tests, it missed measured formation enthalpies by 0.07 eV per atom and volumes by 1% on average. Its competing phases and elements may have used any of our builds. Put on one zero, their energies agreed within 0.13 meV per atom in nine of ten, but about one magnetic run in fifty ended in another state."}, "notes": ["A learned potential took the relaxation's first steps, and DFT finished it. No distortion of lower symmetry was looked for, except any that an order of spins or orbitals brings, so the crystal may be unstable against one.", "The hull is built from a list of measured and predicted phases of these elements, in the same method. Most of those were relaxed by a learned potential and then loosely by DFT, which in a few left the potential's cell as it was.", "In our tests the cohesive energies of 22 transition metals missed by 0.4 eV per atom on average, and a compound carries its elements' errors in proportion.", "A label such as O1 counts that element's sites, in the structure's order.", "The formation energy is relative to fcc Cu, trigonal Se and O₂ molecules.", "r²SCAN binds monovalent Cu in oxides too weakly against divalent Cu and the metal, by about 0.1 eV for each Cu atom in our test against measurement. So it makes Cu₂O unstable against CuO and Cu, though the real one is stable.", "r²SCAN can choose the wrong magnetic order, or give one to a crystal that really has none."], "caution": "Some of these results are doubtful; see the notes after them.", "values": {"formation_energy_eV_per_atom": -0.789, "energy_above_hull_meV_per_atom": 0, "cohesive_energy_eV_per_atom": 3.78, "band_gap_eV": 1.26, "gap_is_direct": true, "least_direct_gap_eV": 1.26, "density_g_per_cm3": 4.93, "volume_Å3_per_atom": 12.85, "magnetic_order": "antiferromagnetic", "kind_of_order_is_decided_in_this_method": true, "net_moment_μB_per_formula_unit": 0.0, "dimensions_of_bonding": 3, "is_polar": false, "nearest_neighbours_Å": {"Se–O": 1.69, "Cu–O": 1.95}, "neighbours": {"Cu": "5 O (4 at 1.95 to 1.99 and 1 at 2.25 Å)", "Se": "3 O (1 at 1.69, 1 at 1.73 and 1 at 1.74 Å) [SeO₃ trigonal pyramid]", "O1": "1 Se at 1.73 Å and 2 Cu at 1.97 and 2.25 Å", "O2": "1 Se at 1.74 Å and 2 Cu at 1.97 and 1.99 Å", "O3": "1 Se at 1.69 Å and 1 Cu at 1.95 Å (Se–O–Cu 124°)"}, "shortest_distances_of_other_pairs_Å": {"Cu–Cu": 3.09}, "lowest_mixture_of_other_formulas": [{"formula": "Cu4O(SeO3)3", "space_group": "P-1", "share_of_atoms": 0.68, "formation_energy_eV_per_atom": -0.789, "structure_is_from": "the Materials Project"}, {"formula": "CuSe2O5", "space_group": "C2/c", "share_of_atoms": 0.32, "formation_energy_eV_per_atom": -0.773, "structure_is_from": "the Materials Project"}], "energy_above_that_mixture_meV_per_atom": -5}, "measured": ["Measured on CuSeO3 (phase not stated): band gap 3.9 eV.", "Measured: formation enthalpy -431.5 kJ/mol (orthorhombic, 298 K).", "Measured: formation enthalpy -0.8944 eV/atom (orthorhombic, 298 K).", "Measured on CuSeO3 (Pnma): saturation moment per atom 0.16 μB (powder, SQUID magnetometry in 1 T).", "Measured on CuSeO3 (Pnma): saturation moment per atom 0.14 μB (powder, magnetometry).", "Measured on CuSeO3 (P-1): volume 13.20 Å³/atom (diffraction)."], "structure": {"cell": {"a": 5.963, "b": 12.244, "c": 7.039}, "sites": [["Cu", "8c", 0.1518, 0.0927, 0.0751], ["Se", "8c", 0.1095, 0.1451, 0.5522], ["O", "8c", 0.0273, 0.5914, 0.1438], ["O", "8c", 0.1445, 0.5686, 0.5425], ["O", "8c", 0.2038, 0.2358, 0.9606]], "relaxed_in": "r²SCAN", "before_relaxation": {"source": "a calculated one from the Materials Project", "space_group": "Pbca", "cell": {"a": 5.949, "b": 12.254, "c": 6.992}, "sites": [["Cu", "8c", 0.1506, 0.0918, 0.0764], ["Se", "8c", 0.1085, 0.1464, 0.5533], ["O", "8c", 0.0271, 0.5916, 0.1452], ["O", "8c", 0.1448, 0.5699, 0.5466], ["O", "8c", 0.2041, 0.2347, 0.9588]]}}, "notes_on_the_results": {"notes": ["Through its 5 O, Cu shares an edge with 1 Cu, and corners with 2 Cu (Cu–O–Cu 133°) and 5 Se. Through its 3 O, Se shares corners with 5 Cu.", "Another structure of this formula, a measured one (COD 8104429) in space group P-1, lies 1 meV per atom above the crystal, which counts as a tie, and its volume is about 6% larger.", "The relaxed crystal is itself among the listed phases, one from the Materials Project, and the Materials Project or the COD lists a sample in its space group.", "The band gap is direct, at a point near k = (0, 0.5, 0.25). The conduction bands are as low at the zone-boundary point k = (0, 0.5, 0), to within 0.01 eV. Here k is in the reciprocal axes of the conventional cell.", "Without a U, the gap in r²SCAN of a compound with moments on an open d shell can be several times too narrow."]}, "run_times": {"relaxation_and_ground_state": ["The learned potential PET-MAD, first guess at the structure, which DFT may not use (40 atoms): 18 s on 4 vCPUs (AMD EPYC).", "r²SCAN single point, 2 runs (40 atoms): 30 s (40 k-points, light settings) and 43 s (16 k-points, spin-polarised) on 4 vCPUs (AMD EPYC).", "r²SCAN single point, 38 runs (spin-polarised): from 14 s (40 atoms, 40 k-points, light settings) to 58 s (80 atoms, 24 k-points, light settings) on 16 vCPUs (AMD EPYC), summing to 23 min.", "r²SCAN relaxation, 2 runs (40 atoms, spin-polarised): 37 s (16 k-points, 6 steps) and 44 s (40 k-points, 7 steps) on 16 vCPUs (AMD EPYC).", "r²SCAN single point with band energies, 3 runs (40 atoms, 80 k-points, spin-polarised): from 53 s (bands at 6 k-points) to 2.1 min (bands at 59 k-points) on 16 vCPUs (AMD EPYC), summing to 4.6 min.", "Together these used 7.7 vCPU-hours."]}}